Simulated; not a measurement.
{"material": "SrZr₀.₇₅Hf₀.₂₅O₃/Sr₀.₅Pb₀.₅Hf₀.₇₅Ti₀.₂₅O₃ on SrZr₀.₇₅Hf₀.₂₅O₃(001)", "family": "junctions of perovskite oxides", "design": {"substrate": "SrZr0.75Hf0.25O3", "face": "001", "first": "SrZr0.75Hf0.25O3", "second": "Sr0.5Pb0.5Hf0.75Ti0.25O3"}, "junction": "SrZr₀.₇₅Hf₀.₂₅O₃/Sr₀.₅Pb₀.₅Hf₀.₇₅Ti₀.₂₅O₃ on SrZr₀.₇₅Hf₀.₂₅O₃(001)", "structure": "perovskite", "substrate": "SrZr₀.₇₅Hf₀.₂₅O₃", "face": "(001)", "method": {"program": "dft", "version": "0.2.0 for most permittivities and relaxations of superlattices", "settings": "PAW at 520 eV. Each layer is relaxed in r²SCAN as a strained bulk crystal. Its band edges are those of a dielectric-dependent hybrid, which is PBE0 with its share of exact exchange set once to the inverse of the layer's electronic permittivity in r²SCAN. r²SCAN adds the shifts from a finer k-mesh and from spin–orbit coupling. The potentials at the atoms of an r²SCAN superlattice line up the two layers, whose middles are held while the interfaces relax, and the barriers are the mean of its two interfaces'."}, "check_against_measurements": {"summary": "The barrier for holes was compared with five measured junctions (Schafranek et al., 2011; Treske et al., 2015; Baniecki et al., 2017; Kim et al., 2019; Hoffmann et al., 2026), which are too few for a verdict. Two of the five are photoemission values that their authors think 0.3 and 0.4 eV too small, and two more junctions were left out since laboratories disagree. Its mean error was 0.58 eV in a value, more than the measured values' mean size of 0.34 eV, and 0.43 eV in a change between two junctions, which beats predicting no change (0.73 eV) only through one of the five. Two barriers calculated as 1.1 eV were measured as 0.16 and 0.30 eV, and one calculated as −0.54 eV as 0.15 eV. HSE06, which hadn't been chosen beforehand, did better on the same five, with 0.37 eV in a value and 0.16 eV in a change. The barrier for electrons did worse than predicting no change, with a mean error of 1.2 eV on six junctions, whose values were derived from valence offsets and gaps, or from tunnelling fits that their authors call underestimates (Kim et al., 2017 and 2019; Cho et al., 2021). Alloys and the gaps are unchecked.", "properties": {"barrier for holes": {"bar": "missed, with too few cases, an error in a change of 0.43 eV, against a bar of 0.35 and 0.73 for predicting no change, and an error in a value of 0.58 eV, against a bar of 0.17", "least_change_taken_as_resolved": "0.75 eV"}}, "failed": {"barrier for electrons": "an error in a change of 0.83 eV, against a bar of 0.13 and 0.27 for predicting no change"}}, "warnings": "An alloy is one small ordered cell, the interfaces are undoped, and the atoms don't vibrate. Whether a layer could be grown, or would relax its strain, separate or take another structure, is untested. Each bulk layer keeps a centre of inversion, so a ferroelectric is calculated unpolarised. The superlattice's free planes can polarise. In five junctions with a titanate, barring their moves in the plane changed the r²SCAN line-up by up to 0.05 eV. Relaxed in the DFT code's r²SCAN, eleven alloys' lattice constants lay from 0.1% below to 0.8% above the interpolated ones, so an alloy's strains can be out by that much. Two B cations in equal amounts are in rock-salt order, whose gap may be far from a random alloy's. The layers share an AO plane at one interface and a BO₂ plane at the other, and the barriers are the mean of the two. Those planes leave no charge even where the cations' valences differ, so any electron gas is left out.", "definitions": "The barrier for electrons is the second layer's conduction edge less the first's, and that for holes is the first's valence edge less the second's. Of the four methods, the last is the result, and the only one that the check against measurements speaks of. The substrate only sets the lattice in the plane. Strain is positive under tension, against a lattice that in an alloy is interpolated linearly between calculated ones.", "barriers_from_the_first_layer_into_the_second_eV": {"r²SCAN": {"electrons": -1.222, "holes": -0.713}, "HSE06": {"electrons": -1.069, "holes": -1.001}, "dielectric-dependent hybrid": {"electrons": -1.238, "holes": -1.229}, "that hybrid with spin–orbit coupling": {"electrons": -1.255, "holes": -1.236}}, "calculated_alignment": "straddling (type I)", "layers": [{"material": "SrZr₀.₇₅Hf₀.₂₅O₃", "is_an_ordered_model_of_an_alloy": true, "strains_along_the_cell_vectors_in_the_plane_percent": [0.0, 0.0], "principal_strains_in_the_plane_percent": [0.0, 0.0], "strain_along_the_growth_percent": -0.09, "mean_bonds_A": {"Zr–O": 2.099, "Hf–O": 2.086}, "mean_B_O_B_angles_degrees": {"in the plane": 156.6, "across the plane": 156.0}, "electronic_permittivity_r2scan": 4.2, "share_of_exact_exchange": 0.238, "orbitals_of_the_edges_r2scan": {"valence": {"O 2p": 0.988}, "conduction": {"O 2p": 0.023, "Zr 4d": 0.855, "Hf 5d": 0.12}}, "gap_eV": {"r²SCAN": 4.368, "HSE06": 5.393, "dielectric-dependent hybrid": 6.042, "that hybrid with spin–orbit coupling": 6.032}, "structure_before_relaxing_A": {"symbols": ["O", "O", "O", "O", "O", "O", "O", "O", "O", "O", "O", "O", "Zr", "Zr", "Zr", "Hf", "Sr", "Sr", "Sr", "Sr"], "cell": [[5.804, 0.0, 0.0], [0.0, 5.804, 0.0], [0.0, 0.0, 8.208]], "positions": [[1.3059, 1.5961, -0.205202], [4.2079, 1.3059, 0.205202], [1.5961, 4.4981, -0.205202], [4.4981, 4.2079, 0.205202], [0.290197, 0.0, 2.052], [2.611803, 2.902, 2.052], [1.3059, 1.5961, 4.309202], [4.2079, 1.3059, 3.898798], [1.5961, 4.4981, 4.309202], [4.4981, 4.2079, 3.898798], [-0.290197, 0.0, 6.156], [3.192197, 2.902, 6.156], [0.0, 0.0, 0.0], [2.902, 2.902, 0.0], [0.0, 0.0, 4.104], [2.902, 2.902, 4.104], [2.902, 0.0, 2.052], [0.0, 2.902, 2.052], [2.902, 0.0, 6.156], [0.0, 2.902, 6.156]]}, "structure_after_relaxing_A": {"symbols": ["O", "O", "O", "O", "O", "O", "O", "O", "O", "O", "O", "O", "Zr", "Zr", "Zr", "Hf", "Sr", "Sr", "Sr", "Sr"], "cell": [[5.804, 0.0, 0.0], [0.0, 5.804, 0.0], [0.001182, -0.001475, 8.200839]], "positions": [[1.2423, 1.660645, 7.882617], [4.14312, 1.240503, 0.31573], [1.662062, 4.562022, 7.885109], [4.562881, 4.14188, 0.318221], [0.427132, 0.10149, 2.051352], [2.480198, 2.998995, 2.059331], [1.267858, 1.646367, 4.415874], [4.157323, 1.264463, 3.786809], [1.647859, 4.538062, 4.41403], [4.537324, 4.156158, 3.784964], [5.37805, -0.102965, 6.149487], [3.324984, 2.803531, 6.141507], [0.0, 0.0, 0.0], [2.902, 2.902, 0.0], [0.000591, -0.000737, 4.100419], [2.902591, 2.901263, 4.100419], [2.936451, -0.163901, 2.0568], [-0.033305, 2.739216, 2.056202], [2.86873, 0.162426, 6.144039], [0.034487, 3.06331, 6.144637]]}}, {"material": "Sr₀.₅Pb₀.₅Hf₀.₇₅Ti₀.₂₅O₃", "is_an_ordered_model_of_an_alloy": true, "strains_along_the_cell_vectors_in_the_plane_percent": [1.22, 1.22], "principal_strains_in_the_plane_percent": [1.22, 1.22], "strain_along_the_growth_percent": -0.89, "mean_bonds_A": {"Hf–O": 2.086, "Ti–O": 2.0}, "mean_B_O_B_angles_degrees": {"in the plane": 162.6, "across the plane": 159.7}, "electronic_permittivity_r2scan": 5.2, "share_of_exact_exchange": 0.192, "orbitals_of_the_edges_r2scan": {"valence": {"O 2p": 0.773, "Pb 6s": 0.215, "Pb 6p": 0.008}, "conduction": {"O 2p": 0.023, "Hf 5d": 0.174, "Ti 3d": 0.777, "Pb 6p": 0.021}}, "gap_eV": {"r²SCAN": 2.432, "HSE06": 3.323, "dielectric-dependent hybrid": 3.574, "that hybrid with spin–orbit coupling": 3.541}, "structure_before_relaxing_A": {"symbols": ["O", "O", "O", "O", "O", "O", "O", "O", "O", "O", "O", "O", "Hf", "Hf", "Hf", "Ti", "Sr", "Pb", "Sr", "Pb"], "cell": [[5.804, 0.0, 0.0], [0.0, 5.804, 0.0], [0.0, 0.0, 8.050178]], "positions": [[1.3059, 1.5961, -0.201257], [4.2079, 1.3059, 0.201257], [1.5961, 4.4981, -0.201257], [4.4981, 4.2079, 0.201257], [0.290196, 0.0, 2.012544], [2.611804, 2.902, 2.012544], [1.3059, 1.5961, 4.226346], [4.2079, 1.3059, 3.823832], [1.5961, 4.4981, 4.226346], [4.4981, 4.2079, 3.823832], [-0.290196, 0.0, 6.037633], [3.192196, 2.902, 6.037633], [0.0, 0.0, 0.0], [2.902, 2.902, 0.0], [0.0, 0.0, 4.025089], [2.902, 2.902, 4.025089], [2.902, 0.0, 2.012544], [0.0, 2.902, 2.012544], [2.902, 0.0, 6.037633], [0.0, 2.902, 6.037633]]}, "structure_after_relaxing_A": {"symbols": ["O", "O", "O", "O", "O", "O", "O", "O", "O", "O", "O", "O", "Hf", "Hf", "Hf", "Ti", "Sr", "Pb", "Sr", "Pb"], "cell": [[5.804, 0.0, 0.0], [0.0, 5.804, 0.0], [0.032927, -0.00151, 8.036492]], "positions": [[1.376269, 1.562393, 7.708255], [4.196642, 1.300009, 0.269749], [1.640285, 4.502481, 7.766743], [4.460658, 4.240097, 0.328237], [0.405234, 0.033537, 2.01629], [2.590802, 2.917152, 2.085654], [1.472467, 1.515442, 4.296856], [4.268791, 1.421484, 3.771321], [1.568136, 4.381006, 4.265171], [4.364459, 4.287048, 3.739636], [5.431693, -0.035048, 6.020202], [3.246125, 2.885337, 5.950838], [0.0, -0.0, -0.0], [2.902, 2.902, 0.0], [0.016463, -0.000755, 4.018246], [2.918463, 2.901245, 4.018246], [2.918866, -0.075853, 2.054214], [-0.122302, 2.877843, 2.072861], [2.91806, 0.074343, 5.982278], [0.155229, 2.924647, 5.963631]]}}], "superlattice": {"thicknesses_A": {"Sr₀.₅Pb₀.₅Hf₀.₇₅Ti₀.₂₅O₃": 22.1, "SrZr₀.₇₅Hf₀.₂₅O₃": 26.7}, "atoms_held": [1, 3, 6, 8, 11, 14, 17, 20, 23, 26, 29, 31, 34, 36, 39, 42, 45, 48, 51, 53, 56, 59, 63, 66, 70, 73, 76, 79, 82, 85, 89, 92, 95, 98, 102, 105, 108, 111, 115, 118], "structure_before_relaxing_A": {"symbols": ["O", "O", "O", "O", "O", "O", "O", "O", "O", "O", "O", "O", "O", "O", "O", "O", "O", "O", "O", "O", "O", "O", "O", "O", "O", "O", "O", "O", "O", "O", "O", "O", "O", "Hf", "Hf", "Hf", "Hf", "Hf", "Hf", "Hf", "Hf", "Ti", "Ti", "Ti", "Sr", "Sr", "Sr", "Pb", "Pb", "Pb", "Sr", "Sr", "Pb", "Pb", "Pb", "O", "O", "O", "O", "O", "O", "O", "O", "O", "O", "O", "O", "O", "O", "O", "O", "O", "O", "O", "O", "O", "O", "O", "O", "O", "O", "O", "O", "O", "O", "O", "O", "O", "O", "O", "O", "O", "O", "O", "Zr", "Zr", "Zr", "Zr", "Zr", "Zr", "Zr", "Zr", "Zr", "Zr", "Hf", "Hf", "Hf", "Sr", "Sr", "Sr", "Sr", "Sr", "Sr", "Sr", "Sr", "Sr", "Sr", "Sr", "Sr", "Sr"], "cell": [[5.804, 0.0, 0.0], [0.0, 5.804, 0.0], [0.094391, -0.008946, 48.75308]], "positions": [[1.437733, 1.554957, 48.424843], [1.376269, 1.562393, 7.708255], [1.409196, 1.560883, 15.744747], [4.229569, 1.298499, 8.306241], [4.262496, 1.296989, 16.342733], [1.701749, 4.495045, 48.483331], [1.640285, 4.502481, 7.766743], [1.673212, 4.500971, 15.803235], [4.493585, 4.238587, 8.364729], [4.526512, 4.237077, 16.401221], [0.405234, 0.033537, 2.01629], [0.438161, 0.032027, 10.052782], [0.471088, 0.030517, 18.089274], [2.590802, 2.917152, 2.085654], [2.623729, 2.915642, 10.122146], [2.656656, 2.914132, 18.158638], [1.472467, 1.515442, 4.296856], [1.505394, 1.513932, 12.333348], [1.538321, 1.512422, 20.36984], [4.268791, 1.421484, 3.771321], [4.301718, 1.419974, 11.807813], [4.334645, 1.418464, 19.844305], [1.568136, 4.381006, 4.265171], [1.601063, 4.379496, 12.301663], [1.63399, 4.377986, 20.338155], [4.364459, 4.287048, 3.739636], [4.397386, 4.285538, 11.776128], [4.430313, 4.284028, 19.81262], [5.431693, 5.768952, 6.020202], [5.46462, 5.767442, 14.056694], [3.246125, 2.885337, 5.950838], [3.279052, 2.883827, 13.98733], [3.311979, 2.882317, 22.023822], [0.0, 0.0, 0.0], [0.032927, 5.80249, 8.036492], [0.065854, 5.80098, 16.072984], [2.934927, 2.90049, 8.036492], [2.967854, 2.89898, 16.072984], [0.016463, 5.803245, 4.018246], [0.04939, 5.801735, 12.054738], [0.082317, 5.800225, 20.09123], [2.918463, 2.901245, 4.018246], [2.95139, 2.899735, 12.054738], [2.984317, 2.898225, 20.09123], [2.918866, 5.728147, 2.054214], [2.951793, 5.726637, 10.090706], [2.98472, 5.725127, 18.127198], [5.681698, 2.877843, 2.072861], [5.714625, 2.876333, 10.109353], [5.747552, 2.874823, 18.145845], [2.91806, 0.074343, 5.982278], [2.950987, 0.072833, 14.01877], [0.155229, 2.924647, 5.963631], [0.188156, 2.923137, 14.000123], [0.221083, 2.921627, 22.036615], [1.331963, 1.657599, 23.832341], [1.333145, 1.656124, 32.03318], [1.334327, 1.654649, 40.234019], [4.233965, 1.235982, 24.466293], [4.235147, 1.234507, 32.667132], [4.236329, 1.233032, 40.867971], [4.14312, 1.240503, 0.31573], [1.751725, 4.558976, 23.834833], [1.752907, 4.557501, 32.035672], [1.754089, 4.556026, 40.236511], [4.653726, 4.137359, 24.468784], [4.654908, 4.135884, 32.669623], [4.65609, 4.134409, 40.870462], [4.562881, 4.14188, 0.318221], [0.517977, 0.096969, 26.201915], [0.519159, 0.095494, 34.402754], [0.520341, 0.094019, 42.603593], [2.571043, 2.994474, 26.209894], [2.572225, 2.992999, 34.410733], [2.573407, 2.991524, 42.611572], [1.358703, 1.641846, 28.566437], [1.359885, 1.640371, 36.767276], [1.361067, 1.638896, 44.968115], [4.248168, 1.259942, 27.937372], [4.24935, 1.258467, 36.138211], [4.250532, 1.256992, 44.33905], [1.738704, 4.533541, 28.564593], [1.739886, 4.532066, 36.765432], [1.741068, 4.530591, 44.966271], [4.628169, 4.151637, 27.935527], [4.629351, 4.150162, 36.136366], [4.630533, 4.148687, 44.337205], [5.467713, 5.697989, 22.099211], [5.468895, 5.696514, 30.30005], [5.470077, 5.695039, 38.500889], [5.471259, 5.693564, 46.701728], [3.415829, 2.79901, 30.29207], [3.417011, 2.797535, 38.492909], [3.418193, 2.79606, 46.693748], [0.090845, 5.799479, 24.150563], [0.092027, 5.798004, 32.351402], [0.093209, 5.796529, 40.552241], [2.992845, 2.897479, 24.150563], [2.994027, 2.896004, 32.351402], [2.995209, 2.894529, 40.552241], [2.902, 2.902, 0.0], [0.091436, 5.798742, 28.250982], [0.092618, 5.797267, 36.451821], [0.0938, 5.795792, 44.65266], [2.993436, 2.896742, 28.250982], [2.994618, 2.895267, 36.451821], [2.9958, 2.893792, 44.65266], [3.027296, 5.635578, 26.207363], [3.028478, 5.634103, 34.408202], [3.02966, 5.632628, 42.609041], [0.05754, 2.734695, 26.206765], [5.862722, 2.73322, 34.407604], [5.863904, 2.731745, 42.608443], [2.958393, 0.15938, 22.093763], [2.959575, 0.157905, 30.294602], [2.960757, 0.15643, 38.495441], [2.961939, 0.154955, 46.69628], [0.125332, 3.058789, 30.2952], [0.126514, 3.057314, 38.496039], [0.127696, 3.055839, 46.696878]]}, "structure_after_relaxing_A": {"symbols": ["O", "O", "O", "O", "O", "O", "O", "O", "O", "O", "O", "O", "O", "O", "O", "O", "O", "O", "O", "O", "O", "O", "O", "O", "O", "O", "O", "O", "O", "O", "O", "O", "O", "Hf", "Hf", "Hf", "Hf", "Hf", "Hf", "Hf", "Hf", "Ti", "Ti", "Ti", "Sr", "Sr", "Sr", "Pb", "Pb", "Pb", "Sr", "Sr", "Pb", "Pb", "Pb", "O", "O", "O", "O", "O", "O", "O", "O", "O", "O", "O", "O", "O", "O", "O", "O", "O", "O", "O", "O", "O", "O", "O", "O", "O", "O", "O", "O", "O", "O", "O", "O", "O", "O", "O", "O", "O", "O", "O", "Zr", "Zr", "Zr", "Zr", "Zr", "Zr", "Zr", "Zr", "Zr", "Zr", "Hf", "Hf", "Hf", "Sr", "Sr", "Sr", "Sr", "Sr", "Sr", "Sr", "Sr", "Sr", "Sr", "Sr", "Sr", "Sr"], "cell": [[5.804, 0.0, 0.0], [0.0, 5.804, 0.0], [0.094391, -0.008946, 48.75308]], "positions": [[1.352944, 1.608532, 48.431676], [1.376269, 1.562393, 7.708255], [1.443057, 1.533835, 15.728209], [4.229569, 1.298499, 8.306241], [4.313812, 1.356707, 16.37328], [1.727716, 4.52307, 48.441252], [1.640285, 4.502481, 7.766743], [1.643335, 4.48152, 15.796876], [4.493585, 4.238587, 8.364729], [4.470292, 4.299309, 16.381571], [0.355916, -0.156692, 2.006911], [0.438161, 0.032027, 10.052782], [0.476442, 0.106116, 18.093136], [2.586194, 2.966129, 2.086004], [2.623729, 2.915642, 10.122146], [2.721417, 2.917264, 18.164202], [1.465376, 1.487987, 4.253251], [1.505394, 1.513932, 12.333348], [1.591859, 1.505803, 20.336721], [4.229098, 1.405174, 3.803903], [4.301718, 1.419974, 11.807813], [4.400576, 1.446676, 19.825706], [1.522778, 4.360704, 4.280793], [1.601063, 4.379496, 12.301663], [1.679424, 4.395982, 20.315132], [4.325075, 4.289366, 3.763223], [4.397386, 4.285538, 11.776128], [4.432092, 4.323944, 19.876475], [5.432051, 5.692819, 6.017013], [5.46462, 5.767442, 14.056694], [3.206324, 2.888409, 5.950615], [3.279052, 2.883827, 13.98733], [3.318242, 2.81405, 22.040021], [-0.016326, 0.044347, -0.039147], [0.032927, 5.80249, 8.036492], [0.066469, 5.7863, 16.074434], [2.934927, 2.90049, 8.036492], [2.954969, 2.908205, 16.065628], [0.015076, 5.883397, 4.025404], [0.04939, 5.801735, 12.054738], [0.080889, 5.721583, 20.083094], [2.977681, 2.931114, 4.026575], [2.95139, 2.899735, 12.054738], [2.895978, 2.885831, 20.087064], [2.899076, 5.749405, 2.071975], [2.951793, 5.726637, 10.090706], [2.987572, 5.727403, 18.142415], [5.812898, 3.092531, 2.065524], [5.714625, 2.876333, 10.109353], [5.635174, 2.745144, 18.150342], [2.915607, 0.095472, 5.974069], [2.950987, 0.072833, 14.01877], [0.208905, 3.032714, 5.955413], [0.188156, 2.923137, 14.000123], [0.03976, 2.698573, 22.05181], [1.290073, 1.715926, 23.914415], [1.333145, 1.656124, 32.03318], [1.334555, 1.654143, 40.231894], [4.234223, 1.254324, 24.440145], [4.235147, 1.234507, 32.667132], [4.236683, 1.232039, 40.866994], [4.100106, 1.17777, 0.229562], [1.836943, 4.654004, 23.902196], [1.752907, 4.557501, 32.035672], [1.75415, 4.555384, 40.235662], [4.654315, 4.155195, 24.449423], [4.654908, 4.135884, 32.669623], [4.656473, 4.13411, 40.870273], [4.575513, 4.125624, 0.231136], [0.503255, 0.104248, 26.202366], [0.519159, 0.095494, 34.402754], [0.521737, 0.09428, 42.600693], [2.586574, 2.997328, 26.2018], [2.572225, 2.992999, 34.410733], [2.574377, 2.988864, 42.609405], [1.357003, 1.642996, 28.558764], [1.359885, 1.640371, 36.767276], [1.35589, 1.641497, 44.964289], [4.246291, 1.257403, 27.940609], [4.24935, 1.258467, 36.138211], [4.24844, 1.252225, 44.340271], [1.740143, 4.535926, 28.560881], [1.739886, 4.532066, 36.765432], [1.74355, 4.531791, 44.955572], [4.633739, 4.147486, 27.93522], [4.629351, 4.150162, 36.136366], [4.632586, 4.145738, 44.3391], [5.551873, 5.978465, 22.103428], [5.468469, 5.697578, 30.300476], [5.470077, 5.695039, 38.500889], [5.487877, 5.684462, 46.697216], [3.413243, 2.800141, 30.290263], [3.417011, 2.797535, 38.492909], [3.405412, 2.798851, 46.69099], [0.112466, 5.75, 24.169894], [0.092027, 5.798004, 32.351402], [0.093324, 5.796433, 40.549394], [2.980934, 2.891848, 24.135881], [2.994027, 2.896004, 32.351402], [2.99556, 2.893615, 40.551475], [2.904355, 2.906764, -0.004799], [0.088024, 5.795497, 28.256119], [0.092618, 5.797267, 36.451821], [0.097411, 5.795973, 44.643708], [2.994065, 2.897945, 28.244907], [2.994618, 2.895267, 36.451821], [2.99441, 2.89072, 44.651097], [3.02719, 5.638841, 26.190673], [3.028478, 5.634103, 34.408202], [3.030885, 5.629544, 42.608258], [0.054887, 2.711513, 26.193642], [5.862722, 2.73322, 34.407604], [5.864544, 2.732149, 42.6081], [3.004688, 0.066064, 22.041546], [2.958013, 0.159542, 30.29132], [2.960757, 0.15643, 38.495441], [2.964351, 0.145943, 46.702417], [0.124924, 3.056029, 30.291253], [0.126514, 3.057314, 38.496039], [0.127232, 3.06924, 46.701482]]}}, "run_times": ["r²SCAN relaxation of a strained layer in the DFT code, 4 runs (20 atoms): 90 to 132 s each on 16 vCPUs (AMD EPYC, Intel Xeon).", "r²SCAN bands and permittivity of a strained layer in the DFT code, 2 runs (20 atoms): 111 to 215 s each on 16 vCPUs (AMD EPYC, Intel Xeon).", "r²SCAN, HSE06, dielectric-dependent hybrid and spin–orbit levels of a strained layer in the DFT code, 2 runs (20 atoms): 257 to 284 s each on 16 vCPUs (Intel Xeon).", "r²SCAN relaxation of the superlattice (120 atoms): 443 s on 16 vCPUs (Intel Xeon)."]}